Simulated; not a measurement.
{"material": "Mo₀.₇₅W₀.₂₅Se₂ on PtSe₂", "family": "stacked monolayers of transition-metal dichalcogenides", "design": {"first": "PtSe2", "second": "Mo0.75W0.25Se2"}, "what": "The band offsets of one monolayer on another. The barrier for an electron is the second sheet's conduction edge less the first's, and for a hole the first's valence edge less the second's. Where a sheet's two faces are of different elements, the one named last faces the other sheet. A polar sheet's free structure may be given either way up. No sheet's stability was tested. Structures are Cartesian, in Å.", "method": "Each free sheet is relaxed in r²SCAN+rVV10 within its structure type, after a rough relaxation in PBEsol. Its band edges against the vacuum are HSE06's, with r²SCAN's shift by spin–orbit coupling. A slightly strained common cell, relaxed in r²SCAN+rVV10, adds the dipole that joining makes. It stands for a twisted or incommensurate stack, on which the spacing and binding depend. The sheets' mixing of states and screening of each other are left out, as are excitons, and an alloy is one ordered cell. All is in VASP, without spin polarisation.", "check_against_measurements": {"summary": "Five measured barriers for electrons, all between dichalcogenides of Mo, W or Pt, were missed by 0.07 eV on average, and the difference between two that share a sheet by 0.13 eV, against 0.29 for predicting no change. Three are differences of excitons' energies that neglect their binding, so are probably too small (Baranowski 2017, Catanzaro 2023, Zhao 2024), one is converted from a valence offset (Li 2021, with Goryca 2019's gaps), and the only one from tunnelling spectra was missed by 0.26 eV (Zhang 2025). No polar sheet, no sheet of Zr, Hf or Pd, and no gap or binding energy was checked.", "properties": {"barrier for electrons": {"bar": "missed, with only five measured junctions and four independent changes, where it asks for six of each (their error in a change was 0.13 eV, against 0.29 for predicting none)", "least_change_taken_as_resolved": "0.3 eV"}}, "failed": {"barrier for holes": "an error in a change of 1.12 eV, against a bar of 0.35 and 1.07 for predicting no change, mostly through three doubtful measurements among nine"}}, "caution": "Some of these results are doubtful; see the notes after them.", "first": {"name": "PtSe2", "formula": "PtSe2", "structure_type": "octahedra, like CdI₂", "edges_against_the_facing_vacuum_eV": {"r2SCAN": {"valence": -5.928, "conduction": -4.34}, "HSE06": {"valence": -6.099, "conduction": -4.167}, "HSE06_with_spin_orbit_shift": {"valence": -5.895, "conduction": -4.154}}, "edges_in_this_cell's_zone": ["Γ", "0.49 Å⁻¹ from Γ"], "gap_eV": 1.741, "least_direct_gap_eV": 2.075, "vacuum_rise_from_far_to_facing_side_eV": 0.0, "before_relaxing": {"symbols": ["Se", "Pt", "Se"], "cell": [[3.6608, 0.0, 0.0], [-1.8304, 3.170346, 0.0], [0.0, 0.0, 16.888908]], "positions": [[-0.0, 2.113564, 7.0], [0.0, 0.0, 8.444454], [1.8304, 1.056782, 9.888908]]}, "relaxed": {"symbols": ["Se", "Pt", "Se"], "cell": [[3.688999, 0.0, 0.0], [-1.844499, 3.194767, 0.0], [0.0, 0.0, 16.65252]], "positions": [[-0.0, 2.129845, 7.0], [-0.0, 0.0, 8.32626], [1.844499, 1.064922, 9.65252]]}}, "second": {"name": "Mo0.75W0.25Se2", "formula": "Mo3WSe8", "structure_type": "trigonal prisms, with the metals ordered in a 2×2 cell", "edges_against_the_facing_vacuum_eV": {"r2SCAN": {"valence": -5.492, "conduction": -3.923}, "HSE06": {"valence": -5.688, "conduction": -3.773}, "HSE06_with_spin_orbit_shift": {"valence": -5.556, "conduction": -3.78}}, "edges_in_this_cell's_zone": ["K", "K"], "gap_eV": 1.776, "least_direct_gap_eV": 1.776, "vacuum_rise_from_far_to_facing_side_eV": -0.0, "before_relaxing": {"symbols": ["Se", "Mo", "Se", "Se", "Mo", "Se", "Se", "Mo", "Se", "Se", "W", "Se"], "cell": [[6.7072, 0.0, 0.0], [-3.3536, 5.808606, 0.0], [0.0, 0.0, 17.349461]], "positions": [[-0.0, 1.936202, 7.0], [0.0, 0.0, 8.674731], [-0.0, 1.936202, 10.349461], [-1.6768, 4.840505, 7.0], [-1.6768, 2.904303, 8.674731], [-1.6768, 4.840505, 10.349461], [3.3536, 1.936202, 7.0], [3.3536, 0.0, 8.674731], [3.3536, 1.936202, 10.349461], [1.6768, 4.840505, 7.0], [1.6768, 2.904303, 8.674731], [1.6768, 4.840505, 10.349461]]}, "relaxed": {"symbols": ["Se", "Mo", "Se", "Se", "Mo", "Se", "Se", "Mo", "Se", "Se", "W", "Se"], "cell": [[6.615529, 0.0, 0.0], [-3.307764, 5.729216, 0.0], [0.0, 0.0, 17.323961]], "positions": [[0.001049, 1.910344, 7.00189], [-3.303195, 5.726578, 8.661981], [0.001049, 1.910344, 10.322072], [-1.653882, 4.774347, 7.0], [-1.653882, 2.869885, 8.661981], [-1.653882, 4.774347, 10.323961], [3.306716, 1.910344, 7.00189], [-0.00457, 5.726578, 8.661981], [3.306716, 1.910344, 10.322072], [1.653882, 4.773136, 7.00189], [1.653882, 2.864608, 8.661981], [1.653882, 4.773136, 10.322072]]}}, "alignment": "type II, with electrons in PtSe₂ and holes in Mo₀.₇₅W₀.₂₅Se₂, 1.45 eV apart", "barriers_from_first_into_second_eV": {"electron": 0.327, "hole": -0.292}, "stack": {"principal_strains": [[-0.0026, -0.0026], [0.0026, 0.0026]], "spacing_A": 3.495, "rigid_binding_meV_per_A2": 15.89, "rise_of_second_sheet_by_the_dipole_eV": -0.047, "before_relaxing": {"symbols": ["Se", "Pt", "Se", "Se", "Pt", "Se", "Se", "Pt", "Se", "Se", "Pt", "Se", "Se", "Pt", "Se", "Se", "Pt", "Se", "Se", "Pt", "Se", "Se", "Pt", "Se", "Se", "Pt", "Se", "Se", "Pt", "Se", "Se", "Pt", "Se", "Se", "Pt", "Se", "Se", "Pt", "Se", "Se", "Mo", "Se", "Se", "Mo", "Se", "Se", "Mo", "Se", "Se", "W", "Se", "Se", "Mo", "Se", "Se", "Mo", "Se", "Se", "Mo", "Se", "Se", "W", "Se", "Se", "Mo", "Se", "Se", "Mo", "Se", "Se", "Mo", "Se", "Se", "W", "Se", "Se", "Mo", "Se", "Se", "Mo", "Se", "Se", "Mo", "Se", "Se", "W", "Se"], "cell": [[13.266012, 0.0, 0.0], [-6.633006, 11.488705, 0.0], [0.0, 0.0, 23.252481]], "positions": [[-1.530694, 9.132047, 7.0], [-3.061388, 10.604958, 8.32626], [-3.571619, 8.542884, 9.65252], [2.040925, 8.248301, 7.0], [0.510231, 9.721212, 8.32626], [-0.0, 7.659137, 9.65252], [5.612544, 7.364554, 7.0], [4.081849, 8.837465, 8.32626], [3.571619, 6.775391, 9.65252], [9.184162, 6.480808, 7.0], [7.653468, 7.953719, 8.32626], [7.143237, 5.891644, 9.65252], [-0.510231, 5.597061, 7.0], [-2.040925, 7.069972, 8.32626], [-2.551156, 5.007898, 9.65252], [3.061388, 4.713315, 7.0], [1.530693, 6.186226, 8.32626], [1.020463, 4.124151, 9.65252], [6.633006, 3.829568, 7.0], [5.102312, 5.302479, 8.32626], [4.592081, 3.240405, 9.65252], [10.204625, 2.945822, 7.0], [8.673931, 4.418733, 8.32626], [8.1637, 2.356658, 9.65252], [0.510232, 2.062075, 7.0], [-1.020463, 3.534986, 8.32626], [11.735318, 1.472912, 9.65252], [4.08185, 1.178329, 7.0], [2.551156, 2.65124, 8.32626], [2.040925, 0.589165, 9.65252], [7.653469, 0.294582, 7.0], [6.122775, 1.767493, 8.32626], [-1.020463, 11.194123, 9.65252], [4.592081, 10.89954, 7.0], [9.694393, 0.883747, 8.32626], [2.551156, 10.310377, 9.65252], [-5.102312, 10.015794, 7.0], [0.0, 0.0, 8.32626], [6.122775, 9.42663, 9.65252], [-1.348252, 4.955746, 16.250591], [3.621922, 5.911707, 14.5905], [-1.348252, 4.955746, 12.930409], [1.968252, 4.95696, 16.252481], [0.314582, 5.911707, 14.5905], [1.968252, 4.95696, 12.92852], [10.26056, 2.085391, 16.250591], [1.968252, 3.047467, 14.5905], [10.26056, 2.085391, 12.930409], [0.308949, 2.085392, 16.250591], [-1.348251, 3.042177, 14.5905], [0.308949, 2.085392, 12.930409], [5.284754, 4.955746, 16.250591], [10.254927, 5.911707, 14.5905], [5.284754, 4.955746, 12.930409], [8.601258, 4.95696, 16.252481], [6.947588, 5.911707, 14.5905], [8.601258, 4.95696, 12.92852], [3.627554, 2.085391, 16.250591], [8.601258, 3.047467, 14.5905], [3.627554, 2.085391, 12.930409], [6.941955, 2.085392, 16.250591], [5.284755, 3.042177, 14.5905], [6.941955, 2.085392, 12.930409], [-4.664755, 10.700098, 16.250591], [0.305418, 11.65606, 14.5905], [-4.664755, 10.700098, 12.930409], [-1.348251, 10.701312, 16.252481], [-3.001921, 11.656059, 14.5905], [-1.348251, 10.701312, 12.92852], [6.944057, 7.829743, 16.250591], [-1.348251, 8.79182, 14.5905], [6.944057, 7.829743, 12.930409], [-3.007554, 7.829744, 16.250591], [-4.664754, 8.786529, 14.5905], [-3.007554, 7.829744, 12.930409], [1.968251, 10.700098, 16.250591], [6.938424, 11.65606, 14.5905], [1.968251, 10.700098, 12.930409], [5.284754, 10.701312, 16.252481], [3.631085, 11.656059, 14.5905], [5.284754, 10.701312, 12.92852], [0.311051, 7.829743, 16.250591], [5.284755, 8.79182, 14.5905], [0.311051, 7.829743, 12.930409], [3.625452, 7.829744, 16.250591], [1.968251, 8.786529, 14.5905], [3.625452, 7.829744, 12.930409]]}, "relaxed": {"symbols": ["Se", "Pt", "Se", "Se", "Pt", "Se", "Se", "Pt", "Se", "Se", "Pt", "Se", "Se", "Pt", "Se", "Se", "Pt", "Se", "Se", "Pt", "Se", "Se", "Pt", "Se", "Se", "Pt", "Se", "Se", "Pt", "Se", "Se", "Pt", "Se", "Se", "Pt", "Se", "Se", "Pt", "Se", "Se", "Mo", "Se", "Se", "Mo", "Se", "Se", "Mo", "Se", "Se", "W", "Se", "Se", "Mo", "Se", "Se", "Mo", "Se", "Se", "Mo", "Se", "Se", "W", "Se", "Se", "Mo", "Se", "Se", "Mo", "Se", "Se", "Mo", "Se", "Se", "W", "Se", "Se", "Mo", "Se", "Se", "Mo", "Se", "Se", "Mo", "Se", "Se", "W", "Se"], "cell": [[13.266012, 0.0, 0.0], [-6.633006, 11.488705, 0.0], [0.0, 0.0, 23.476944]], "positions": [[-1.530749, 9.132361, 7.001248], [-3.06224, 10.605332, 8.332828], [-3.574425, 8.54579, 9.661628], [2.04138, 8.247787, 7.0011], [0.51072, 9.721663, 8.330706], [-0.00252, 7.657877, 9.65686], [5.612779, 7.364628, 7.0], [4.082128, 8.837304, 8.332838], [3.571848, 6.771059, 9.663068], [9.1834, 6.480578, 7.000687], [7.653073, 7.953374, 8.333278], [7.142595, 5.891496, 9.666695], [-0.511052, 5.597036, 7.001228], [-2.041597, 7.069846, 8.331614], [-2.555565, 5.008398, 9.664174], [3.061844, 4.713613, 7.001091], [1.531277, 6.184936, 8.331947], [1.018076, 4.122783, 9.664293], [6.632993, 3.830119, 7.000825], [5.102611, 5.302319, 8.332428], [4.593745, 3.242332, 9.66581], [10.204635, 2.945752, 7.000669], [8.674482, 4.419087, 8.332604], [8.165879, 2.357949, 9.664511], [0.510097, 2.062286, 7.00161], [-1.020289, 3.534937, 8.334486], [11.735506, 1.471841, 9.665995], [4.081788, 1.178743, 7.000768], [2.551451, 2.651349, 8.334387], [2.041764, 0.592546, 9.665075], [7.653602, 0.295069, 7.001379], [6.122632, 1.767861, 8.332013], [-1.01783, 11.198074, 9.658969], [4.592506, 10.899043, 7.001389], [9.694271, 0.884719, 8.333612], [2.554944, 10.307576, 9.659677], [-5.102057, 10.015792, 7.001238], [-0.000382, 0.000297, 8.333996], [6.1243, 9.424438, 9.665596], [-1.34779, 4.955026, 16.47416], [3.622353, 5.912763, 14.816583], [-1.345026, 4.955612, 13.159207], [1.968553, 4.956933, 16.47613], [0.315945, 5.911168, 14.818477], [1.971384, 4.959932, 13.156641], [10.260428, 2.085245, 16.47374], [1.967942, 3.048026, 14.815488], [10.258149, 2.086231, 13.1568], [0.308691, 2.085705, 16.473761], [-1.348273, 3.04146, 14.815238], [0.30937, 2.086, 13.155432], [5.285116, 4.955373, 16.473655], [-3.010472, 5.910112, 14.817049], [5.285422, 4.956407, 13.154791], [8.601405, 4.95684, 16.47578], [6.948186, 5.911337, 14.815373], [8.601598, 4.955935, 13.15303], [3.627184, 2.085359, 16.473773], [8.600462, 3.0474, 14.815903], [3.626699, 2.084209, 13.157184], [6.941532, 2.085851, 16.474159], [5.283307, 3.042183, 14.815784], [6.937988, 2.085295, 13.1582], [-4.664559, 10.699602, 16.473974], [6.93675, 0.167456, 14.8192], [-4.664311, 10.696313, 13.157836], [-1.348321, 10.701351, 16.476944], [3.630187, 0.166713, 14.817467], [-1.349897, 10.698403, 13.163618], [6.943989, 7.829652, 16.47361], [-1.348346, 8.791325, 14.820427], [6.944796, 7.82844, 13.15556], [-3.007843, 7.829851, 16.474599], [-4.664602, 8.785429, 14.816222], [-3.005353, 7.826259, 13.161904], [1.968637, 10.699872, 16.474806], [0.305232, 0.167348, 14.81523], [1.964908, 10.701847, 13.16457], [5.285033, 10.701507, 16.475929], [10.264155, 0.167869, 14.816785], [5.283553, 10.702343, 13.154793], [0.311007, 7.829502, 16.475094], [5.285425, 8.793267, 14.816363], [0.313031, 7.830927, 13.168008], [3.625449, 7.830239, 16.474449], [1.968564, 8.787432, 14.819411], [3.625962, 7.833842, 13.160332]]}}, "notes_on_the_results": {"warnings": ["One barrier is too near zero for this method to settle the type of alignment."]}, "run_times": ["r²SCAN+rVV10 relaxation of a free sheet in VASP, on 9×9 k-points (3 atoms): 258 s on 16 vCPUs (Intel Xeon).", "r²SCAN and HSE06 bands of a free sheet in VASP, on 12×12 k-points (3 atoms): 101 s on 16 vCPUs (AMD EPYC).", "r²SCAN bands of a free sheet with spin–orbit coupling in VASP, on 24×24 k-points (3 atoms): 111 s on 16 vCPUs (AMD EPYC).", "r²SCAN+rVV10 relaxation of a free sheet in VASP, on 5×5 k-points (12 atoms): 1,054 s on 16 vCPUs (AMD EPYC).", "r²SCAN and HSE06 bands of a free sheet in VASP, on 6×6 k-points (12 atoms): 244 s on 60 vCPUs (AMD EPYC).", "r²SCAN bands of a free sheet with spin–orbit coupling in VASP, on 6×6 k-points (12 atoms): 216 s on 60 vCPUs (AMD EPYC).", "r²SCAN+rVV10 search for the stack's spacing in VASP, on 2×2 k-points (87 atoms): 13,553 s on 60 vCPUs (AMD EPYC).", "r²SCAN+rVV10 relaxation of the stack in VASP, on 2×2 k-points (87 atoms): 5,147 s on 60 vCPUs (AMD EPYC).", "r²SCAN+rVV10 energy and dipole of the stack in VASP, on 2×2 k-points (87 atoms): 3,260 s on 60 vCPUs (AMD EPYC).", "r²SCAN+rVV10 energy and dipole of the stack's lower sheet in VASP, on 2×2 k-points (39 atoms): 383 s on 60 vCPUs (AMD EPYC).", "r²SCAN+rVV10 energy and dipole of the stack's upper sheet in VASP, on 2×2 k-points (48 atoms): 445 s on 60 vCPUs (Intel Xeon)."]}